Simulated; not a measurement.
{"film": "amorphous In₂O₃ (in cells of 150 atoms)", "defect": "one added H", "series": "Added H atoms in amorphous In₂O₃ (in cells of 150 atoms), from site to site", "method": "Plane-wave PAW DFT in our DFT code, at the one k-point (¼, ¼, ¼) and at the film's own fixed lattice. r²SCAN found the structures, with the middle of a smooth cutoff at 330 eV in the searches and then at 540 eV. HSE06, DD-PBE0 and HISS are single points at those structures, at 510 eV. DD-PBE0 has 1/ε∞ = 0.238 of exact exchange, by the film's calculated ε∞, and HISS is a double range-separated hybrid. An even number of electrons was relaxed without spin, and then tested for a lower magnetic state in r²SCAN, but in the hybrids only at saddles with a narrow gap. \"HSE06, relaxed\" is no single point, but has each structure converged again in HSE06. At each charge DFT relaxed starting structures about the site, and for a full shell that stayed there a learned potential proposed more. The lowest form at the site was taken, which needn't be the lowest in the cell. Where hops were searched, it then settled, step by step, into any lower minimum that it reaches with its electrons kept, either over less than 0.2 eV or, if that minimum is no hop away, by a way no higher than its lowest hop. Values are for the settled form unless they say otherwise. H was searched throughout one sphere, of radius 3.5 Å about an O, so its forms lie at different places. At +1 it's a hydroxyl. At −1 it was searched as H⁻ on metal, and separately as a hydroxyl beside two electrons that metals trap within 4.2 Å of the H, and a level takes the lower of those in each method unless it says otherwise. That second search mostly began by drawing two metals together as the O between them made way, or by making room for a lone pair on any Sn, Sb or Ge. It had no learned potential, hops or settling, so how fast its form arises is unknown, and charge 0 wasn't started from it. A formation energy has the Fermi level at the conduction edge, counts O from ½O₂ and H from ½H₂ at rest, and has Kumagai and Oba's correction for a charge's images. A level (q/q′) is the Fermi level at which those charges tie. Levels are counted from the same method's conduction edge in the perfect cell, with its atoms at rest, so a negative one is in the gap and a positive one in the band. That edge is at Γ, from a 2×2×2 mesh. Electrons that spread over more than a quarter of the atoms are the band's, and give no value. Atoms' shares and charges, lengths and harmonic wavenumbers are r²SCAN's. A free energy adds the ideal gas and three modes for each atom that comes or goes, and no other change in the film's vibrations or edges. To see whether the glass itself had relaxed, each full shell's form was undone, with any missing O put back in the best of up to 25 holes. A form one hop away wasn't, and may include such a gain. It's the end of one of the lowest few hops, and others may end lower. A metal counts as bonded to O and to H within 2.65 and 2.45 Å for In. A bond to O is broken or made if it passes that by 0.15 Å on both sides. Coordinates are in Å from the O, the vacant site, the H or the middle of two H.", "film's_making": "The film is modelled by 6 cubic and periodic cells of 150 atoms, with no surface and no hydrogen of their own. They're fully oxidised (In at +3), so no cation dopes them, and they have no carriers. A learned potential cooled each from a melt, at 30 K/ps from 1,900 to 700 K, at no pressure. 6 more of this film's cells were dropped for beginning to crystallise. r²SCAN relaxed the cells to zero pressure, though a cube keeps a shear stress, mostly of 1 to 2 GPa, and aged them: it put a vacancy (neutral, and +2) or a proton at each O, or a hydride beside each metal atom, relaxed, undid that and relaxed again, and kept forms that were over 0.04 eV lower with no O–O or metal–metal bond. A wider search can still find lower ones. A sputtered or ALD film isn't made so, and its structure may differ.", "known_errors": "A random sample of defects was repeated, across some tens of amorphous oxides of In or Sn with various other cations. At the same structures, 34 r²SCAN levels differed in VASP by 0.03 eV, and 70 formation energies by 0.05 (root mean squares; 2 and 4% of the gap). From each method's conduction edge, 136 levels lay on average 0.53 eV higher in r²SCAN than in the RPA with G₀W₀'s edge, and 0.38 higher in HSE06 (20 and 14% of G₀W₀'s gap). DD-PBE0's and HISS's differed from the RPA's by 2 and 4% of it (root mean squares), though their gaps are 19 and 23% wider. None of those was a one-electron level, or that of a hydroxyl's own search. At 16 sites in ten oxides with other cations than In, Ga and Zn, about 50% more starts were added to r²SCAN's search for a hydroxyl at −1. Fourteen kept their energy within 0.05 eV. One came out 0.09 eV higher, and one 0.74 lower, which lowers its level by about a third of r²SCAN's gap. The following tests are of the same methods in amorphous In–Ga–Zn oxides. At 34 sites r²SCAN's search was repeated with twice the effort and another seed. Of their 60 forms, 49 kept their energy within 0.05 eV. Seven came out lower, by up to 0.4 eV (about 30% of r²SCAN's gap), and four higher, by up to 0.75. Forms in five compositions were relaxed again in cells eight times as large, in r²SCAN at the lower cutoff and with no new search. Some bare vacancies then gave their electrons to the band, and fell by 0.4 to 1.5 eV (30% of r²SCAN's gap or more), so the small cell can hold forms that a film wouldn't. They were all three neutral ones whose filled level lay within 0.3 eV of the conduction edge, three of 13 from there to 0.7, and seven of nine at +1 within 0.6, but none of 13 deeper forms. With electrons kept at the defect, 39 levels moved by 0.05 eV (root mean square; 4% of that gap), and 81 formation energies by 0.06, but 20 others, in which more than five atoms move over 0.5 Å, by 0.18 (15%). Those tests were made before the hydroxyl was searched at −1. With about twice the starts its energy stayed within 0.05 eV at 17 of 24 sites, fell at six, by up to 0.3 eV (about 25% of r²SCAN's gap), and rose at one, by 0.4. A site then also starts from the whole cell's other minima, which lowered about one in eight, by a median of 0.3 eV and up to 1.2. Others may be missed by as much. In cells eight times as large, 20 forms with two electrons trapped beside one H were relaxed again too. Five of the nine whose filled level lay over r²SCAN's conduction edge or within 0.3 eV of it gave them to the band, but none of 11 deeper ones. With their electrons kept, their levels moved by 0.05 eV (root mean square; 3% of r²SCAN's gap). With the hydroxyl, 13 r²SCAN levels differed in VASP by 0.02 eV (2% of the gap), and 11 lay on average 0.57 eV over the RPA's, HSE06's 0.36 over, DD-PBE0's 0.04 under and HISS's 0.06 over (19, 12, 1 and 2% of G₀W₀'s gap). The correction for images puts its whole charge at the H, which by a model of two point charges lowers its level by about 0.02 eV.", "lab_check": "Nothing that this method gives for defects in this film has been checked against measurements. Against six measured amorphous oxides with Sn or Mg, HSE06's gaps were on average 31% too narrow, and HISS's and DD-PBE0's 12 and 15% off (root mean squares). What follows is of the same method in oxides of In, Ga and Zn alone. We found no measured thermodynamic level or formation energy of this defect in an amorphous film, so those and their trends with composition are unchecked. r²SCAN and HSE06 make H a shallow donor in crystalline ZnO, In₂O₃ and β-Ga₂O₃, as H or muonium is observed to be, while DD-PBE0 and HISS put its (+1/−1) level 0.3 eV under β-Ga₂O₃'s conduction edge. In dense amorphous InGaZnO₄ each method makes the lowest H⁺ stabler than the lowest H⁻ up to the conduction edge, in all eight cells, and in HSE06 no neutral atom was stable at any of 58 sites, as measured carriers and muons imply. A hydroxyl beside two trapped electrons, which was searched after that check, is stabler than the cell's lowest H⁺ at the edge in one of them in DD-PBE0 and HISS, and in none in r²SCAN or HSE06. With no bar set, H⁻'s filled level there (at the 50 or so sites where it stood out from the valence band) was on average 27% shallower in HSE06 than a measured state that grows with H but may be OH's, and 3 to 6% deeper in HISS and DD-PBE0. Five of hydrogen's harmonic wavenumbers in crystalline ZnO and In₂O₃ were 5.3% from measured ones in r²SCAN (root mean square, with the stretches' anharmonicity taken out), which just misses our bar of 5%. HSE06's gap of amorphous InGaZnO₄ is 21% under measured ones, and DD-PBE0's and HISS's are 8 to 9% over.", "cell": {"atoms": "In60 O90", "side_Å": 12.49, "film's_density_g/cm³": 7.01}, "site": "cell 1, site 113, an O that was chosen at random, apart from its cell's others", "cell's_gap_eV": {"r²SCAN": 0.83, "HSE06": 1.78, "DD-PBE0": 2.35, "HISS": 2.74, "HSE06, relaxed": 1.85}, "calculated_static_permittivity_in_the_correction": 16.6, "charges": [{"charge": "+1", "starting_structures": "57, of which 9 went to another place or bonding", "hydrogen_is": "a hydroxyl", "hydrogen": [{"nearest_O_Å": 1.021, "next_O_Å": 1.56, "between_those_O_Å": 2.57, "nearest_O's_metals": "In at 2.15 Å (5 O), In at 2.16 Å (6 O), In at 2.30 Å (6 O)", "Bader_charge_e": 0.63}], "from_the_chosen_site_Å": 3.81, "film's_change": {"furthest_move": "In by 0.58 Å", "move_over_0.5_Å": "1 In", "bonds_broken": "1 In–O", "bonds_made": "1 In–O"}, "atoms_within_3.5_Å_xyz": "H 0.00 0.00 0.00; O -0.21 -0.96 0.27; O 0.21 1.55 -0.11; O 0.20 -0.78 -2.36; In -0.59 1.51 1.91; In 1.28 -2.03 -0.85; In -2.27 -1.27 0.82; O -2.36 1.24 0.71; In 0.72 -1.39 2.34; O 2.69 -0.89 0.05; O 1.44 0.78 2.38; O -1.26 -0.52 2.59; In -1.59 2.32 -0.98; In 2.19 2.18 -0.25; In -1.93 -0.64 -2.52", "H's_wavenumbers_cm⁻¹": [2619, 1268, 1123], "formation_energy_eV": {"r²SCAN": -1.64, "HSE06": -1.49, "DD-PBE0": -1.24, "HISS": -1.06}, "of_which_the_images'_correction_in_r²SCAN_eV": 0.1, "to_add_for_a_free_energy_eV": {"for its H, against 0.05 bar of H₂": {"100 °C": 0.43, "250 °C": 0.56}}}, {"charge": "0", "searched_without": "any start from the hydroxyl beside trapped electrons, which with one electron may be a form too, and the lowest", "starting_structures": "2, of which 2 gave electrons to the conduction band", "no_form": "r²SCAN found none here, and the hybrids weren't tried."}, {"charge": "−1", "searched_as": "H⁻ on metal", "starting_structures": "45, of which 24 gave electrons to the conduction band", "hydrogen_is": "H on metal", "hydrogen": [{"nearest_O_Å": 2.46, "its_metals": "In at 1.85 Å (5 O), In at 1.97 Å (5 O)", "Bader_charge_e": -0.46}], "from_the_chosen_site_Å": 2.91, "film's_change": {"furthest_move": "O by 0.69 Å", "move_over_0.5_Å": "2 O and 1 In", "bonds_broken": "2 In–O", "bonds_made": "1 In–O"}, "atoms_within_3.5_Å_xyz": "H 0.00 0.00 0.00; In -1.25 -0.32 1.32; In 0.70 0.45 -1.79; O 1.20 1.86 1.07; In 2.09 -0.01 1.32; O 0.52 -1.27 2.13; O -1.48 0.77 -1.95; O 2.38 -0.52 -0.86; O -2.15 -1.64 -0.09; O -2.37 1.50 0.68; O 0.20 -1.63 -2.44; O 0.71 2.50 -1.56; In -2.01 -1.34 -2.13; In -1.35 2.84 -1.21; In 1.58 -2.77 -1.41", "H's_wavenumbers_cm⁻¹": [1571, 878, 612], "highest_filled_Kohn–Sham_level_with_over_8%_on_H,_where_near_or_over_the_valence_edge_eV": {"r²SCAN": -0.54, "HSE06": -1.27, "DD-PBE0": -1.85, "HISS": -2.05, "HSE06, relaxed": -1.35}, "formation_energy_eV": {"r²SCAN": 1.95, "HSE06": 1.81, "DD-PBE0": 1.55, "HISS": 1.36, "HSE06, relaxed": 1.75}, "of_which_the_images'_correction_in_r²SCAN_eV": 0.09, "to_add_for_a_free_energy_eV": {"for its H, against 0.05 bar of H₂": {"100 °C": 0.3}}}, {"charge": "−1", "searched_as": "a hydroxyl beside two trapped electrons", "starting_structures": "91, of which 74 gave electrons to the conduction band, 10 trapped their charge elsewhere in the film and 1 went to another place or bonding", "hydrogen_is": "a hydroxyl", "hydrogen": [{"nearest_O_Å": 0.989, "next_O_Å": 1.68, "between_those_O_Å": 2.64, "nearest_O's_metals": "In at 2.18 Å (6 O), In at 2.20 Å (6 O)", "Bader_charge_e": 0.6}], "trapped_electrons": {"of_the_highest_filled_level": "In with 3 O has 28% (and gains 0.84 e), In with 5 O has 9% (and gains 0.24 e)", "closest_of_those_metals": "In–In at 3.07 Å, against 3.83 in the perfect film"}, "from_the_chosen_site_Å": 2.5, "film's_change": {"furthest_move": "O by 2.17 Å", "move_over_0.5_Å": "5 O and 2 In", "bonds_broken": "10 In–O", "bonds_made": "7 In–O"}, "atoms_within_3.5_Å_xyz": "H 0.00 0.00 0.00; O -0.58 -0.65 -0.46; O 1.04 0.71 1.11; O 0.35 1.47 -2.01; In -1.68 -1.60 1.17; In 1.78 -1.28 1.41; In 0.03 -0.55 -2.57; In -0.40 2.68 -0.47; O -1.56 0.16 2.43; O 1.91 -2.31 -0.55; O 0.16 -2.50 1.80; O -1.22 2.68 1.36; In 0.12 1.76 2.72", "H's_wavenumbers_cm⁻¹": [3196, 1131, 935], "trapped_electrons'_Kohn–Sham_level_eV": {"r²SCAN": 0.08, "HSE06": -0.35, "DD-PBE0": -0.91, "HISS": -0.81, "HSE06, relaxed": -0.66}, "formation_energy_eV": {"r²SCAN": 2.05, "HSE06": 1.81, "DD-PBE0": 1.56, "HISS": 1.53, "HSE06, relaxed": 1.73}, "of_which_the_images'_correction_in_r²SCAN_eV": 0.08, "relaxed_at_+1,_in_r²SCAN_at_the_lower_cutoff": {"over_the_form_given_at_+1_eV": 0.86, "film's_furthest_atom_from_its_first_place_Å": 0.89}}], "level_(+1/−1)_from_the_conduction_edge_eV": {"r²SCAN": 1.8, "HSE06": 1.65, "DD-PBE0": 1.4, "HISS": 1.21}, "that_level_with_each_form_at_−1_eV": {"searched as H⁻ on metal": {"r²SCAN": 1.8, "HSE06": 1.65, "DD-PBE0": 1.4, "HISS": 1.21}, "searched as a hydroxyl beside two trapped electrons": {"r²SCAN": 1.85, "HSE06": 1.65, "DD-PBE0": 1.4, "HISS": 1.29}}, "stable_charge_at_the_conduction_edge,_before_any_hop": {"r²SCAN": "+1", "HSE06": "+1", "DD-PBE0": "+1", "HISS": "+1"}, "those_methods_agree_on_it": true, "notes": ["At charge +1, relaxing in HSE06 led to another structure, with a move of 0.5 Å, so that has no value.", "At charge +1, it settled outside the places or the bonding that were searched, and the values are for where it went.", "In the second form at −1, in r²SCAN, the highest filled level lies over the conduction edge or within 0.3 eV of it, so in a larger cell the band may take its electrons."], "note_on_the_runs": "A run of rough relaxations has up to four, with the time of all and the steps of the longest.", "run_times": ["rough r²SCAN relaxations of a search, in our DFT code, 60 runs (150 to 151 atoms): 38 to 1,906 s each on 4 vCPUs (AMD EPYC, Intel Xeon).", "relaxations with a learned potential, and not DFT, 2 runs (151 atoms): 4 to 7 s each on one shared H100.", "r²SCAN relaxation and single point, in our DFT code, 6 runs (150 to 151 atoms): 132 to 485 s each on 8 vCPUs (AMD EPYC, Intel Xeon).", "single points in HSE06, DD-PBE0, HISS, with the search for lower states, in our DFT code, 4 runs (150 to 151 atoms): 39 to 57 s each on one H100.", "HSE06 relaxation and single point, in our DFT code, 4 runs (150 to 151 atoms): 20 to 31 s each on one H100.", "r²SCAN force constants by finite differences, in our DFT code, 3 runs (151 atoms): 230 to 488 s each on 8 vCPUs (Intel Xeon).", "the molecule H₂ in each method, in our DFT code (2 atoms): 105 s on 8 vCPUs (AMD EPYC).", "single points in r²SCAN, HSE06, DD-PBE0, HISS, with the search for lower states, in our DFT code (150 atoms): 1,943 s on 32 vCPUs (AMD EPYC).", "single points in HSE06, with the search for lower states, in our DFT code (150 atoms): 764 s on 32 vCPUs (AMD EPYC)."]}